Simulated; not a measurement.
{"formula": "V8Sn", "space_group": "I4/mmm", "property": "Bader charges", "method": {"name": "r²SCAN, with Bader's analysis of the density", "program": "our DFT code", "known_error": "In our tests on over 100 crystals, our DFT code's and VASP's mean charges of an element differed by 0.01 e in the median, and by about 0.3 e at most, in perchlorates, where our DFT code's match a calculation with all the electrons."}, "notes": ["Sites are numbered by element in the order of the structure's list, and are given only where an element's atoms differ by 0.05 e or more.", "A Bader charge is not an oxidation state: in a salt it's usually smaller, and in an alloy it also counts how the atoms share the space.", "Our own script averages the atoms' charges, and gives any maximum of the density on a bond between two like atoms of a non-metal or metalloid to those atoms.", "Electrons between the atoms, as in an electride, count as an atom's unless the density has a maximum there.", "The values leave out spin–orbit coupling."], "caution": "The crystal's structure or ground state is in some doubt; see the notes after the results.", "structure": {"cell": {"a": 9.125, "c": 3.079}, "sites": [["V", "8h", 0.3219, 0.3219, 0], ["V", "8i", 0.3402, 0, 0], ["Sn", "2a", 0, 0, 0]], "relaxed_in": "r²SCAN", "starting_structure": "a calculated one from the Alexandria database"}, "values": {"mean_charges_e": {"V": 0.12, "Sn": -0.96}, "charges_of_unlike_sites_e": {"V1": 0.07, "V2": 0.17}, "mean_basin_volumes_Å3": {"V": 13.3, "Sn": 22.0}}, "ground_state": {"method": "r²SCAN", "program": "our DFT code", "energy_above_hull_meV_per_atom": 32, "magnetic_order": "antiferromagnetic", "kind_of_order_is_decided_in_this_method": false}, "notes_on_the_results": {"notes": ["The remaining notes are on the crystal's structure and ground state.", "The magnetic order is undecided, since the lowest states are too close to rank with confidence. Only some starts reach its moments, and DFT often gives such a metal moments that the real one lacks, so this one's may not be real."]}, "run_times": {"this_property": ["Our DFT code, r²SCAN single point with Bader charges (18 atoms, 384 k-points, spin-polarised): 2.3 min on 16 vCPUs (AMD EPYC)."]}}